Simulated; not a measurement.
{"formula": "C28H40N2", "space_group": "P-1", "property": "band gap", "method": {"name": "HSE06, without phonons or spin–orbit coupling, but for the values that name the coupling", "program": "dft", "known_error": ""}, "values": {"band_gap_eV": 3.48, "gap_type": "direct", "valence_top_at": "Γ", "conduction_bottom_at": "Γ", "least_direct_gap_eV": 3.48, "band_gap_with_spin_orbit_eV": 3.48}, "structure": {"cell": {"a": 5.645, "b": 10.273, "c": 11.191, "alpha": 108.27, "beta": 98.99, "gamma": 100.95}, "sites": [["C", "2i", 0.0178, 0.4338, 0.4545], ["C", "2i", 0.0322, 0.2221, 0.8753], ["C", "2i", 0.0425, 0.08, 0.7812], ["C", "2i", 0.0501, 0.8007, 0.0067], ["C", "2i", 0.0576, 0.8131, 0.6145], ["C", "2i", 0.12, 0.1203, 0.4227], ["C", "2i", 0.1236, 0.9881, 0.3385], ["C", "2i", 0.1573, 0.4472, 0.3538], ["C", "2i", 0.1522, 0.7138, 0.1874], ["C", "2i", 0.2194, 0.0112, 0.8146], ["C", "2i", 0.2317, 0.8799, 0.7339], ["C", "2i", 0.2873, 0.3287, 0.9219], ["C", "2i", 0.3109, 0.1893, 0.5481], ["C", "2i", 0.425, 0.8097, 0.7728], ["H", "2i", 0.0619, 0.7002, 0.9388], ["H", "2i", 0.0791, 0.1571, 0.0445], ["H", "2i", 0.0668, 0.4977, 0.294], ["H", "2i", 0.1092, 0.7025, 0.2761], ["H", "2i", 0.1459, 0.609, 0.1203], ["H", "2i", 0.1695, 0.3439, 0.2932], ["H", "2i", 0.2324, 0.8754, 0.0359], ["H", "2i", 0.2539, 0.272, 0.6169], ["H", "2i", 0.263, 0.939, 0.3702], ["H", "2i", 0.2764, 0.4281, 0.9916], ["H", "2i", 0.3501, 0.3518, 0.8416], ["H", "2i", 0.3432, 0.517, 0.3995], ["H", "2i", 0.3419, 0.7788, 0.2115], ["H", "2i", 0.3526, 0.0604, 0.9072], ["H", "2i", 0.3407, 0.1107, 0.5918], ["H", "2i", 0.3439, 0.7122, 0.788], ["H", "2i", 0.4288, 0.2906, 0.9696], ["H", "2i", 0.4898, 0.2373, 0.5334], ["H", "2i", 0.4436, 0.1193, 0.1378], ["H", "2i", 0.4706, 0.2189, 0.3017], ["N", "2i", 0.0733, 0.6821, 0.5301]], "relaxed_in": "r²SCAN+rVV10", "starting_structure": "a measured one from the Crystallography Open Database"}, "ground_state": {"method": "r²SCAN+rVV10", "program": "dft", "energy_above_hull_meV_per_atom": 99, "band_gap_eV": 2.53, "magnetic_order": "none"}, "notes_on_the_results": {"notes": ["Spin–orbit coupling doesn't change the gap in r²SCAN on this structure, and so is taken not to change HSE06's.", "The remaining notes are on the crystal's structure and ground state.", "Its volume ends 8% smaller than in the measured structure from which it began. The calculation leaves out thermal and zero-point expansion."]}, "run_times": {"this_property": ["HSE06 single point with band energies (70 atoms, 16 k-points, bands at 4 k-points): 15 s on 32 vCPUs (AMD EPYC).", "r²SCAN single point, 2 runs (70 atoms): 6 s (16 k-points) and 37 s (72 k-points) on 16 vCPUs.", "r²SCAN single point with band energies, 2 runs (70 atoms, 16 k-points): 10 s (bands at 15 k-points) and 23 s (bands at 80 k-points) on 16 vCPUs (Intel Xeon).", "r²SCAN+SOC single point with band energies (70 atoms, 16 k-points, with a search for the band edges over many further k-points): 23 s on 16 vCPUs (AMD EPYC).", "Together these used 34 vCPU-minutes.", "Of these, the runs added for a study of the band edges with spin–orbit coupling (methods run: r²SCAN, r²SCAN+SOC) used 26 vCPU-minutes.", "A calculation may also rest on runs that weren't added for it."]}}